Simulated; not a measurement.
{"formula": "KY(BH4)4", "space_group": "Cmcm", "property": "Bader charges", "method": {"name": "r²SCAN, with Bader's analysis of the density", "program": "our DFT code", "known_error": "In our tests on over 100 crystals, our DFT code's and VASP's mean charges of an element differed by 0.01 e in the median, and by about 0.3 e at most, in perchlorates, where our DFT code's match a calculation with all the electrons."}, "notes": ["A Bader charge is not an oxidation state: in a salt it's usually smaller, and in an alloy it also counts how the atoms share the space.", "Our own script averages the atoms' charges, and gives any maximum of the density on a bond between two like atoms of a non-metal or metalloid to those atoms.", "The remaining notes are on the crystal's structure and ground state.", "The gap in r²SCAN is typically 20 to 30% too narrow, by our tests."], "structure": {"cell": {"a": 8.332, "b": 12.536, "c": 9.647}, "sites": [["K", "4a", 0, 0, 0], ["Y", "4c", 0, 0.3638, 0.25], ["B", "8f", 0, 0.2552, 0.0373], ["B", "8g", 0.2403, 0.4817, 0.25], ["H", "8f", 0, 0.2055, 0.5686], ["H", "8f", 0, 0.3516, 0.013], ["H", "8g", 0.1456, 0.04, 0.25], ["H", "8g", 0.2206, 0.8868, 0.25], ["H", "16h", 0.1192, 0.2367, 0.11], ["H", "16h", 0.1561, 0.4971, 0.1473]], "relaxed_in": "r²SCAN", "starting_structure": "a calculated one from the Materials Project"}, "values": {"mean_charges_e": {"K": 0.89, "Y": 2.11, "B": 1.76, "H": -0.63}, "mean_basin_volumes_Å3": {"K": 22.1, "Y": 13.7, "B": 3.9, "H": 11.4}}, "ground_state": {"method": "r²SCAN", "program": "our DFT code", "energy_above_hull_meV_per_atom": 6, "magnetic_order": "none"}, "notes_on_the_results": {"notes": ["The basins leave out 7% of the cell, where the density is under 0.001 electrons per bohr³."]}, "run_times": {"this_property": ["Our DFT code, r²SCAN single point with Bader charges (44 atoms, 96 k-points): 16 s on 16 vCPUs (AMD EPYC)."]}}